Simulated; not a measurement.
{"formula": "Y7Ga3N2", "space_group": "Cmmm", "property": "relaxed structure and formation energy", "method": {"name": "r²SCAN", "program": "dft", "known_error": "On alloys and other crystals with few anions or none in our tests, it missed measured formation enthalpies by 0.05 eV per atom and volumes by 1.5% on average. Its competing phases and elements may have used one too. Put on one zero, their energies agreed within 0.13 meV per atom in nine of ten, but about one magnetic run in fifty ended in another state."}, "notes": ["The hull is built from a list of measured and predicted phases of these elements, in the same method. Most of those were relaxed by a learned potential and then loosely by DFT, which in a few left the potential's cell as it was.", "In our tests the cohesive energies of 22 transition metals missed by 0.4 eV per atom on average, and a compound carries its elements' errors in proportion.", "The states at the Fermi level are averaged over about 0.1 eV.", "A label such as Y1 counts that element's sites, in the structure's order.", "The formation energy is relative to hcp Y (ferromagnetic in r²SCAN, unlike the real metal; the moments lower that metal by about 40 meV per Y atom), α-Ga and N₂ molecules.", "Our list of phases has no other structure of this formula, so none was compared."], "caution": "Some of these results are doubtful; see the notes after them.", "structure": {"cell": {"a": 4.761, "b": 23.852, "c": 4.621}, "sites": [["Y", "2a", 0, 0, 0], ["Y", "4i", 0, 0.2017, 0], ["Y", "4i", 0, 0.3962, 0], ["Y", "4j", 0, 0.0973, 0.5], ["Ga", "2c", 0.5, 0, 0.5], ["Ga", "4j", 0, 0.3104, 0.5], ["N", "4i", 0, 0.1, 0]], "relaxed_in": "r²SCAN", "before_relaxation": {"source": "a guess, made by putting other elements into a known structure and scaling its cell", "space_group": "Cmmm", "cell": {"a": 4.79, "b": 23.409, "c": 4.753}, "sites": [["Y", "2a", 0, 0, 0], ["Y", "4i", 0, 0.2001, 0], ["Y", "4i", 0, 0.3981, 0], ["Y", "4j", 0, 0.0988, 0.5], ["Ga", "2c", 0.5, 0, 0.5], ["Ga", "4j", 0, 0.2989, 0.5], ["N", "4i", 0, 0.1031, 0]]}}, "values": {"formation_energy_eV_per_atom": -0.991, "energy_above_hull_meV_per_atom": 77, "cohesive_energy_eV_per_atom": 4.9, "band_gap_eV": 0.0, "states_at_fermi_level_per_eV_per_atom": 0.35, "unenhanced_sommerfeld_coefficient_mJ_per_K2_per_mol_of_atoms": 0.81, "density_g_per_cm3": 5.44, "volume_Å3_per_atom": 21.87, "magnetic_order": "none", "dimensions_of_bonding": 3, "is_polar": false, "nearest_neighbours_Å": {"Y–N": 2.31, "Y–Ga": 3.09}, "neighbours": {"Y1, Y3 and Y4": "2 N at 2.31 to 2.38 Å (176 to 180° apart), 8 Y at 3.27 to 3.44 Å and 4 Ga at 3.09 to 3.39 Å", "Y2": "1 N at 2.43 Å, 6 Y (2 at 3.31, 2 at 3.33 and 2 at 3.40 Å) and 6 Ga (4 at 3.33 and 2 at 3.47 Å)", "Ga1": "12 Y (8 at 3.32 and 4 at 3.39 Å) [cuboctahedron]", "Ga2": "10 Y at 3.09 to 3.47 Å", "N": "6 Y (2 at 2.31, 3 at 2.38 and 1 at 2.43 Å) [NY₆ octahedron]"}, "shortest_distances_of_other_pairs_Å": {"Ga–Ga": 3.74}, "lowest_mixture_of_other_formulas": [{"formula": "Y3Ga2", "space_group": "I4/mcm", "share_of_atoms": 0.417, "formation_energy_eV_per_atom": -0.653, "structure_is_from": "the Materials Project"}, {"formula": "Y3GaN", "space_group": "Pm-3m", "share_of_atoms": 0.417, "formation_energy_eV_per_atom": -1.125, "structure_is_from": "OQMD"}, {"formula": "YN", "space_group": "Fm-3m", "share_of_atoms": 0.167, "formation_energy_eV_per_atom": -1.959, "structure_is_from": "the Materials Project"}], "energy_above_that_mixture_meV_per_atom": 77}, "notes_on_the_results": {"notes": ["DFT reaches this structure both by itself and after a learned potential has taken the relaxation's first steps. No distortion of lower symmetry was looked for, except any that an order of spins or orbitals brings, so the crystal may be unstable against one.", "In a separate calculation of its elastic constants at 0 K, a strain lowered the structure's energy, so it came out mechanically unstable. These values are for it undistorted.", "No lower state came from starting with parallel spins."]}, "run_times": {"relaxation_and_ground_state": ["The learned potential PET-MAD, first guess at the structure, which DFT may not use (12 atoms): 14 s on 4 vCPUs (Intel Xeon).", "r²SCAN single point, 5 runs (12 atoms): from 10 s (128 k-points, light settings) to 22 s (128 k-points, spin-polarised, light settings) on 4 vCPUs (AMD EPYC), summing to 92 s.", "r²SCAN single point (12 atoms, 432 k-points): 10 s on 16 vCPUs (AMD EPYC).", "r²SCAN relaxation (12 atoms, 144 k-points, 6 steps): 11 s on 16 vCPUs (AMD EPYC).", "r²SCAN relaxation (12 atoms, 60 k-points, 6 steps): 12 s on 4 vCPUs (AMD EPYC).", "r²SCAN single point with band energies (12 atoms, 160 k-points, bands at 152 k-points): 14 s on 16 vCPUs (AMD EPYC).", "Together these used 17 vCPU-minutes."]}}